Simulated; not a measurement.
{"formula": "SrInSi", "space_group": "C2/m", "property": "plasma frequency and Fermi velocity", "method": {"name": "r²SCAN", "program": "The DFT code and BoltzTraP2 26.3.1", "known_error": "In our tests on 28 metals, its plasma frequencies missed the measured ones by 13% in the median and were mostly too high, most of all in the magnets Fe and FeSn, at 1.7 and 2.6 times the measured."}, "notes": ["BoltzTraP2 interpolated the bands from 913 irreducible k-points. The sums over the Fermi surface are at 300 K, without spin–orbit coupling. The plasma frequency is Drude's, unscreened. All electrons are taken to have one mean free path λ, which isn't calculated. Correlations that make electrons heavier are left out."], "values": {"plasma_frequency_eV": 4.1, "rms_fermi_velocity_1e5_m_per_s": 7.23, "resistivity_times_mean_free_path_1e-16_ohm_m2": 22.0, "lowest_plasma_frequency_eV": 3.09, "highest_plasma_frequency_eV": 5.46, "resistivity_times_mean_free_path_along_best_axis_1e-16_ohm_m2": 13.0, "resistivity_times_mean_free_path_along_worst_axis_1e-16_ohm_m2": 36.7}, "structure": {"cell": {"a": 16.409, "b": 4.951, "c": 4.011, "beta": 104.03}, "sites": [["Sr", "4i", 0.1077, 0, 0.3536], ["In", "4i", 0.2932, 0, 0.0855], ["Si", "4i", 0.4588, 0, 0.2098]], "relaxed_in": "r²SCAN", "starting_structure": "a calculated one from the Alexandria database"}, "ground_state": {"method": "r²SCAN", "program": "dft", "energy_above_hull_meV_per_atom": 54, "magnetic_order": "none"}, "notes_on_the_results": {"notes": ["The plasma frequency is 5.46 eV at 2° from c, 3.32 at 2° from the normal to the bc plane and 3.09 along b, with a root mean square of 4.10. On their own k-mesh, these sums have 0.32 states per eV and atom at the Fermi level.", "The resistivity times λ is 13.0 × 10⁻¹⁶ Ω m² along c, 30.9 normal to the bc plane and 36.7 along b, with a harmonic mean of 22.0."]}, "run_times": {"this_property": ["r²SCAN single point with band energies (6 atoms, 288 k-points, bands at 138 k-points): 24 s on 4 vCPUs (Intel Xeon).", "r²SCAN single point with band energies, 4 runs (6 atoms, 288 k-points): from 6 s (bands at 389 k-points) to 8 s (bands at 320 k-points) on 16 vCPUs (AMD EPYC), summing to 29 s.", "BoltzTraP2, band interpolation and Boltzmann transport, 3 runs (6 atoms, 4 bands): from 6 s (138 irreducible k-points) to 9 s (913 irreducible k-points) on 4 vCPUs (AMD EPYC), summing to 22 s.", "Together these used 11 vCPU-minutes."]}}